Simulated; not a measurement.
{"formula": "Fr2NaTiF6", "space_group": "C2/m", "property": "band gap", "method": {"name": "HSE06, without phonons or spin–orbit coupling, but for the values that name the coupling", "program": "dft", "known_error": "In our tests on 44 magnetic insulators of 3d metals, HSE06 missed the measured gap, mostly an edge of absorption, by 0.7 eV on average, and was usually too wide."}, "notes": ["Excitations within a partly filled d shell can absorb light far below this gap.", "That is with the moments along c, and is only an estimate, since a magnet's band edges may be other states in the two methods.", "Coordinates of k are in the reciprocal axes of the conventional cell.", "The remaining notes are on the crystal's structure and ground state.", "Nearly all the compounds of Fr from which the hull is built are copies of like elements' compounds, so a missing competing phase is likelier than usual.", "r²SCAN+U can choose the wrong magnetic order, or give one to a crystal that really has none.", "A U can give moments to a compound with one d electron that really has none, as it does the metal SrVO₃, and VO₂, whose ions really pair.", "With a U, an order of the d orbitals can distort a crystal far more than it really does."], "caution": "The crystal's structure or ground state is in some doubt; see the notes after the results.", "structure": {"cell": {"a": 11.121, "b": 6.385, "c": 10.922, "beta": 109.49}, "sites": [["Fr", "4i", 0.1274, 0, 0.3817], ["Fr", "4i", 0.281, 0, 0.8464], ["Na", "4i", 0.4031, 0, 0.2065], ["Ti", "2a", 0, 0, 0], ["Ti", "2d", 0, 0.5, 0.5], ["F", "4i", 0.1873, 0, 0.1084], ["F", "4i", 0.3972, 0, 0.6203], ["F", "8j", 0.0376, 0.2259, 0.8935], ["F", "8j", 0.1104, 0.2916, 0.6183]], "relaxed_in": "r²SCAN+U (U = 1.4 eV on Ti)", "starting_structure": "a guess, made by putting other elements into another crystal's structure, with its cell estimated from like compounds, by learned potentials and a fit to DFT's volumes"}, "values": {"band_gap_eV": 3.22, "gap_type": "direct", "valence_top_at": "zone-boundary point k = (1, 0, 0)", "conduction_bottom_at": "zone-boundary point k = (1, 0, 0)", "least_direct_gap_eV": 3.22, "band_gap_with_spin_orbit_eV": 3.22, "sizes_of_the_largest_moments_within_atomic_spheres_μB": {"Ti": 0.73}}, "ground_state": {"method": "r²SCAN+U", "program": "dft", "energy_above_hull_meV_per_atom": 0, "band_gap_eV": 1.94, "band_gap_with_spin_orbit_eV": 1.93, "magnetic_order": "ferromagnetic", "kind_of_order_is_decided_in_this_method": false}, "notes_on_the_results": {"notes": ["Both edges belong to the majority spin.", "The valence bands are as high at the zone-boundary point k = (1, 0, −0.5), to within 0.01 eV.", "Spin–orbit coupling doesn't change the gap in r²SCAN+U on this structure, and so is taken not to change HSE06's.", "The remaining notes are on the crystal's structure and ground state.", "The crystal's structure is within 0.1 Å of space group R-3m.", "The crystal's relaxation began in space group R-3m with 20 atoms in the primitive cell, and didn't keep that symmetry.", "The magnetic order is undecided, since the lowest states are too close to rank with confidence."]}, "run_times": {"this_property": ["HSE06 single point with band energies (20 atoms, 18 k-points, bands at 5 k-points, spin-polarised): 54 s on 32 vCPUs (Intel Xeon)."]}}